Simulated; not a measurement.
{"formula": "Ba3SrCl4F4", "space_group": "P4mm", "property": "electric field gradients and quadrupole couplings", "method": {"name": "r²SCAN", "program": "dft", "known_error": "In our tests on 74 crystals, 83 quadrupole couplings of various elements lay typically 10% from the measured ones, and within 25% four times in five, though small ones can be far off."}, "notes": ["The gradients are for atoms at rest. Vzz is the tensor's principal value of largest size. A coupling is the size of eQVzz/h, for the isotope's tabulated quadrupole moment Q (Stone, IAEA, INDC(NDS)-0833, 2021). A site's number counts its element's sites in the structure's order.", "The remaining notes are on the crystal's structure and ground state.", "The gap of a halide in r²SCAN is typically 25 to 35% too narrow, by our tests."], "structure": {"cell": {"a": 4.339, "c": 14.357}, "sites": [["Ba", "1a", 0, 0, 0], ["Ba", "1a", 0, 0, 0.4868], ["Ba", "1b", 0.5, 0.5, 0.6974], ["Sr", "1b", 0.5, 0.5, 0.1953], ["Cl", "1a", 0, 0, 0.2661], ["Cl", "1a", 0, 0, 0.7737], ["Cl", "1b", 0.5, 0.5, 0.4096], ["Cl", "1b", 0.5, 0.5, 0.925], ["F", "2c", 0.5, 0, 0.1044], ["F", "2c", 0.5, 0, 0.5924]], "relaxed_in": "r²SCAN", "starting_structure": "a calculated one from the Materials Project"}, "values": {"sites": {"Ba1": {"Vzz_1e21_V_per_m2": 0.044, "asymmetry": 0.0, "isotope": "137Ba", "quadrupole_coupling_size_MHz": 0.251, "highest_NQR_line_MHz": 0.125}, "Ba2": {"Vzz_1e21_V_per_m2": -1.54, "asymmetry": 0.0, "isotope": "137Ba", "quadrupole_coupling_size_MHz": 8.78, "highest_NQR_line_MHz": 4.39}, "Ba3": {"Vzz_1e21_V_per_m2": 0.8, "asymmetry": 0.0, "isotope": "137Ba", "quadrupole_coupling_size_MHz": 4.58, "highest_NQR_line_MHz": 2.29}, "Sr": {"Vzz_1e21_V_per_m2": 1.7, "asymmetry": 0.0, "isotope": "87Sr", "quadrupole_coupling_size_MHz": 12.6, "highest_NQR_line_MHz": 2.09}, "Cl1": {"Vzz_1e21_V_per_m2": -2.27, "asymmetry": 0.0, "Vzz_axis": "along c (towards a neighbouring Ba)", "isotope": "35Cl", "quadrupole_coupling_size_MHz": 4.48, "highest_NQR_line_MHz": 2.24}, "Cl2": {"Vzz_1e21_V_per_m2": -1.26, "asymmetry": 0.0, "Vzz_axis": "along c (towards a neighbouring Ba)", "isotope": "35Cl", "quadrupole_coupling_size_MHz": 2.49, "highest_NQR_line_MHz": 1.25}, "Cl3": {"Vzz_1e21_V_per_m2": -0.34, "asymmetry": 0.0, "Vzz_axis": "along c (towards a neighbouring Sr)", "isotope": "35Cl", "quadrupole_coupling_size_MHz": 0.662, "highest_NQR_line_MHz": 0.331}, "Cl4": {"Vzz_1e21_V_per_m2": -0.93, "asymmetry": 0.0, "Vzz_axis": "along c (towards a neighbouring Ba)", "isotope": "35Cl", "quadrupole_coupling_size_MHz": 1.85, "highest_NQR_line_MHz": 0.923}, "F1": {"Vzz_1e21_V_per_m2": 1.21, "asymmetry": 0.57}, "F2": {"Vzz_1e21_V_per_m2": 0.41, "asymmetry": 0.4}}}, "ground_state": {"method": "r²SCAN", "program": "dft", "energy_above_hull_meV_per_atom": 9, "magnetic_order": "none"}, "notes_on_the_results": {"notes": ["By Löwdin's projections, Cl1's p orbital along the axis of Vzz holds 1.84 electrons, and the two across it 1.83 each on average; Cl2's p orbital along the axis of Vzz holds 1.84 electrons, and the two across it 1.83 each on average; Cl4's p orbital along the axis of Vzz holds 1.84 electrons, and the two across it 1.83 each on average. These counts move charge from anions to cations, so they compare only between sites with like neighbours, and to about 0.03 electron. In our tests an imbalance of under 0.2 electron followed the gradient poorly."]}, "run_times": {"this_property": ["r²SCAN single point with electric field gradients (12 atoms, 144 k-points): 27 s on 4 vCPUs (Intel Xeon).", "r²SCAN single point (12 atoms, 144 k-points): 31 s on 4 vCPUs (Intel Xeon).", "Together these used 3.9 vCPU-minutes."]}}